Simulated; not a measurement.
{"step": "CH2CCHC* → CH2C* + CHC*", "face": "PtSi(011)", "about": "Part of a network of reactions for the thermal atomic layer deposition of PtSi on itself. The slab was cut from the crystal at rev-vdW-DF2's lattice (a = 5.657, b = 3.626, c = 5.967 Å), and is 8.2 Å thick, with its lowest 50% of atoms held and Si outermost. In rev-vdW-DF2 it had the lowest surface energy of 37 endings of 9 low-index faces that aren't polar, each in its smallest cell, at chemical potentials midway between those of the film's equilibria with its two neighbouring solids. In rev-vdW-DF2's tests of this slab with Cl, CO and an adatom, a finer k-mesh than the energies' moved an energy of adsorption by up to 0.02 eV (1.4%), and more held layers by 0.11 eV (9.7%), where the percentages are of those energies' mean size.", "method": "Plane-wave PAW DFT in our DFT code. rev-vdW-DF2 made the structures and vibrations, from starts that learned potentials proposed, and r²SCAN+rVV10, optB88-vdW and RPBE are single points on those structures. optB88-vdW is close kin to rev-vdW-DF2, so their agreement shows little, and RPBE has no dispersion, so it binds large fragments too weakly. A star marks what is adsorbed. Each fragment is alone in its cell on a clean face, where a film that grows is crowded and rough. Energies are electronic, with no zero-point energy unless they say so. The slab is Pt48Si48, with its lowest 48 atoms held, in a cell of 1.58 nm² by 25 Å, with a dipole correction. Its k-mesh is 2×2 shifted for structures and 2×2 shifted for energies, which are extrapolated from a Gaussian smearing of 0.2 eV. Each energy had a search for lower electronic states. rev-vdW-DF2's also tested for a magnet, and the other methods have spin only where it found one. Wavenumbers are with the slab held still, so by the reduced mass the stretch of a bond to one of its atoms is too low, by up to about half where that atom is much the lighter. Reactants and products are each at their lowest found, and apart, from runs that aren't among those timed here. Atoms count as bonded within 1.22 times the sum of their covalent radii plus 0.1 Å, and hollows of different stacking aren't told apart.", "search": "The learned potential PET-MAD began 18 scans and 40 guesses with the bonds half made, and refined the lowest, which it also tried at 24 other places. Another learned potential climbed from 32 copies of the lowest tops. DFT tried 3 of the lowest paths, and a lower one may exist. Moves between sites and conformers are taken to be faster than the step. One calculator jumped between all these structures, which is the likely cause of any warning on its trajectory's energy.", "known_errors": ["Against 15 barriers of small molecules on Ru, Rh, Ir and NiAl, derived from measurements (three are those of functionals that match molecular beams, one of them RPBE), the mean absolute error was 0.41 eV (46% of the mean size) in rev-vdW-DF2, 0.50 (55%) in r²SCAN+rVV10, 0.35 (39%) in optB88-vdW and 0.16 (18%) in RPBE. On average rev-vdW-DF2 put the 7 from the gas 0.56 eV (77%) too low, the 5 splittings on the surface 0.29 eV (31%) too low and the 3 recombinations 0.28 eV (22%) too high. In rev-vdW-DF2, 29 differences between them of over 0.2 eV (0.87 on average) were 58% off, and 86% had the right sign. So rev-vdW-DF2 missed our pass mark (0.2 eV and 25%, with differences under 50% off and 85% right in sign). RPBE met it. Trends between faces are barely tested. No measured case had a halogen, a precursor or a large ligand, or was on Mo or a silicide.", "A random 162 steps were searched again on PET-MAD alone, about three times as hard and from another seed. In rev-vdW-DF2 its top was over 0.1 eV lower (about 14% of a typical barrier) in 24, and that much higher in 11. Only 10 of the lower ones were converged saddles that lead to the products, and those were at most 0.5 eV lower.", "As a test of the program alone, VASP made r²SCAN+rVV10 single points on the same structures for 1099 steps of smaller fragments without spin. Its barriers differed from our DFT code's by a mean 0.004 eV (0.6% of their mean size), and by at most 0.03."], "outcome": "The top is a saddle that was converged on DFT's forces, with a negative curvature along its mode. DFT relaxations from its two sides gave the structures before and after it. Those could stop at 0.05 eV/Å, so either may be a shelf and no true minimum.", "top_above_the_reactants_eV": {"rev-vdW-DF2": 1.81, "r²SCAN+rVV10": 1.85, "optB88-vdW": 1.68, "RPBE": 1.68, "range": "0.17 eV, 10% of their mean size (0.17 eV without RPBE)"}, "reaction_energy_eV": {"rev-vdW-DF2": 0.94, "r²SCAN+rVV10": 0.91, "optB88-vdW": 0.8, "RPBE": 0.66, "range": "0.28 eV, 34% of their mean size (0.14 eV without RPBE)", "signs": "agree"}, "rates": {"about": "By transition-state theory, at kT/h over the highest in free energy of the top and the two sides, with no tunnelling, diffusion or count of equivalent paths. Where two fragments meet, a constant is per site, and is to be multiplied by both coverages. The adsorbate's atoms vibrate harmonically on a rigid slab, with imaginary modes and those under 50 cm⁻¹ raised to that, which understates the entropy of what is loosely bound.", "°C": [200, 300, 400], "forward": {"rev-vdW-DF2_zero_point_change_to_the_top_eV": -0.14, "rev-vdW-DF2_prefactor_over_the_top_at_300_°C_per_s": "1.3e+14", "log10_rate_constant_per_s": {"rev-vdW-DF2": [-3.8, -0.5, 1.8], "r²SCAN+rVV10": [-4.3, -0.9, 1.4], "optB88-vdW": [-2.4, 0.6, 2.7], "RPBE": [-2.5, 0.6, 2.7], "range": [1.9, 1.5, 1.3], "range_without_RPBE": [1.9, 1.5, 1.3]}}, "backward": {"rev-vdW-DF2_zero_point_change_to_the_top_eV": -0.05, "rev-vdW-DF2_prefactor_over_the_top_at_300_°C_per_s": "4.8e+12", "log10_rate_constant_per_s": {"rev-vdW-DF2": [4.0, 5.6, 6.7], "r²SCAN+rVV10": [3.1, 4.8, 6.0], "optB88-vdW": [3.8, 5.4, 6.5], "RPBE": [2.3, 4.2, 5.5], "range": [1.7, 1.4, 1.2], "range_without_RPBE": [0.9, 0.8, 0.7]}}}, "in_rev-vdW-DF2": {"apart": {"CH2CCHC*": "C to 1 Pt and 1 Si; C to 1 Si", "CH2C*": "C to 2 Si", "CHC*": "C to 1 Si"}, "along_the_path": {"before": {"eV_against_the_top_on_the_structures_mesh": -1.79, "parting_C2–C4_Å": 1.46, "bonded": "C to 1 Pt and 1 Si; C to 1 Si"}, "top": {"eV_against_the_top_on_the_structures_mesh": 0.0, "parting_C2–C4_Å": 2.4, "bonded": "C to 1 Si (×2)"}, "after": {"eV_against_the_top_on_the_structures_mesh": -0.8, "parting_C2–C4_Å": 5.45, "bonded": "C to 1 Si; C to 1 Pt and 1 Si"}}, "at_the_top": {"bonds_to_the_slab_Å": {"C1–Si(s)": [1.81], "C4–Si(s)": [1.8]}, "own_bonds_Å": {"C1–C2": 1.24, "C2–H3": 1.08, "C4–C5": 1.32, "C5–H6": 1.1, "C5–H7": 1.1}, "bader_charge_e": -1.49, "bader_charges_e": {"C1": -0.69, "C2": -0.22, "H3": 0.15, "C4": -0.84, "C5": -0.01, "H6": 0.05, "H7": 0.07}, "work_function_eV": {"clean": 5.07, "with_it": 4.73}, "largest_move_of_a_slab_atom_Å": 0.09, "wavenumbers_cm-1": "329i 58 77 116 213 261 266 335 391 465 513 631 727 877 918 1354 1624 1876 2973 3033 3290", "structure_Å": "C1 0.00 0.00 1.62; C2 -0.49 -0.78 2.45; H3 -1.00 -1.11 3.34; C4 -0.29 -3.06 1.73; C5 0.20 -3.71 2.76; H6 0.17 -3.32 3.78; H7 0.67 -4.70 2.64; Si(s) 0.52 0.32 -0.08; Si(s) -0.66 -3.00 -0.03"}}, "doubts": ["Some of these results are doubtful; see the notes after them."], "notes_on_the_results": {"doubts": ["CH2C* moves an atom of the slab by 1.03 Å, so it doesn't simply lie on the face as that was cut."]}, "run_times": ["a search for a fragment's poses with the learned potential PET-MAD (103 atoms): 515 s on 16 vCPUs (AMD EPYC).", "a search for a step's saddles with the learned potential PET-MAD (103 atoms): 1,088 s on 16 vCPUs (AMD EPYC).", "rev-vdW-DF2 search for a saddle and its ends in our DFT code, with the learned potential PET-MAD choosing the steps, 2 runs (103 atoms): 929 to 1,308 s each on 16 vCPUs (AMD EPYC).", "rev-vdW-DF2 relaxation of a slab in our DFT code (96 atoms): 43 s on 16 vCPUs (AMD EPYC).", "rev-vdW-DF2 single point on a slab in our DFT code, with a search for lower electronic states, 3 runs (96 to 103 atoms): 25 to 669 s each on 16 vCPUs (AMD EPYC, Intel Xeon).", "r²SCAN+rVV10 single point on a slab in our DFT code, with a search for lower electronic states, 2 runs (96 to 103 atoms): 137 to 171 s each on 16 vCPUs (AMD EPYC).", "optB88-vdW single point on a slab in our DFT code, with a search for lower electronic states, 2 runs (96 to 103 atoms): 42 to 60 s each on 16 vCPUs (AMD EPYC).", "RPBE single point on a slab in our DFT code, with a search for lower electronic states, 2 runs (96 to 103 atoms): 25 to 59 s each on 16 vCPUs (AMD EPYC).", "searches for saddles and their ends with a learned potential, and not DFT (103 atoms): 37 s on one shared H100.", "rev-vdW-DF2 force constants of an adsorbate by finite differences in our DFT code, 2 runs (103 atoms): 461 to 1,905 s each on 16 vCPUs (AMD EPYC, Intel Xeon)."]}